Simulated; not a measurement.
{"formula": "Ba3Ta2.5Nb2.5O15", "space_group": "P4/mbm", "property": "random alloy", "of": {"alloy": "Ba3(Ta1-xNbx)5O15", "x": 0.5}, "method": {"name": "r²SCAN on a special quasirandom cell of 92 atoms, at 0 K and without the entropy of mixing", "program": "The DFT code, and icet 4.0 for the arrangement", "known_error": "We have no test on such alloys, and in our tests on eight alloys of two metals, the mixing energy missed the measured or fitted one by 17 meV per atom on average, and by 48 in Cu–Au."}, "notes": ["Neither end member was found to have moments, and the cell was calculated without spin.", "The distances are means over each shared site's 6 nearest atoms.", "Ta is spread evenly over 2 kinds of site, though real atoms may prefer one.", "The formation energy is relative to bcc Ba, bcc Nb, bcc Ta and O₂ molecules."], "values": {"mixing_energy_meV_per_atom": -2.7, "interaction_parameter_eV_per_shared_site": -0.05, "formation_energy_eV_per_atom": -3.196, "density_g_per_cm3": 6.97, "volume_Å3_per_atom": 13.85, "volume_above_vegards_law_percent": 0.0, "mean_nearest_neighbour_distances_Å": {"Ta–O": 1.99, "Nb–O": 2.0}}, "structure": {"cell": {"a": 12.643, "c": 3.984}, "sites": [["Ba", "2a", 0, 0, 0], ["Ba", "4g", 0.1692, 0.6692, 0], [{"Ta": 0.5, "Nb": 0.5}, "2c", 0, 0.5, 0.5], [{"Ta": 0.5, "Nb": 0.5}, "8j", 0.0768, 0.2132, 0.5], ["O", "2d", 0, 0.5, 0], ["O", "4h", 0.2808, 0.7808, 0.5], ["O", "8i", 0.078, 0.2084, 0], ["O", "8j", 0.0069, 0.6564, 0.5], ["O", "8j", 0.0684, 0.8597, 0.5]], "relaxed_in": "r²SCAN", "starting_structure": "one between the relaxed Ba3Ta5O15 and Ba3Nb5O15, both begun in the structure of Ba3Ta5O15, which is a calculated one from the Materials Project"}, "ground_state": {"method": "r²SCAN", "program": "dft", "energy_above_hull_meV_per_atom": 5}, "notes_on_the_results": {"notes": ["By a learned potential, Ba3Nb5O15 would distort in this structure and gain 1 meV per atom. Its energy and volume leave that out, while the alloy's cell was free to distort, so the mixing energy may be too low, and the departure from Vegard's law may be the distortion's.", "Among measured and predicted phases the hull is of BaTa2O6 (Pbam), Ba9Nb10O30 (P-1) and BaNb2O6 (P2_1/c), and lies 8 meV per atom below the end members in this structure, from which the mixing energy is taken.", "The mixing energy takes the end members on the cell's own k-points, and would be −2.9 meV per atom with them on their usual meshes. In our tests on small cells of metals, the k-points left errors of up to 4 meV per atom in the mixing energy.", "The structure is the supercell's average, in Ba3Ta5O15's symmetry, and the atoms lie up to 0.07 Å from its sites. A learned potential took the relaxation's first steps, and DFT finished it."]}, "run_times": {"this_property": ["The learned potential PET-MAD, first guess at the structure, which DFT may not use, 2 runs (46 atoms): 15 to 19 s each on 4 vCPUs (AMD EPYC).", "r²SCAN single point, 5 runs (46 atoms): from 18 s (32 k-points, light settings) to 2.0 min (16 k-points, spin-polarised) on 4 vCPUs, summing to 5.1 min.", "r²SCAN single point, 8 runs (spin-polarised, light settings): from 14 s to 35 s (both of those: 46 atoms, 32 k-points) on 16 vCPUs, summing to 3.0 min.", "r²SCAN relaxation (46 atoms, 90 k-points, 6 steps): 74 s on 4 vCPUs (AMD EPYC 9R45).", "r²SCAN single point with band energies (46 atoms, 80 k-points, bands at 64 k-points): 43 s on 16 vCPUs (AMD EPYC).", "r²SCAN single point with density of states (46 atoms, 32 k-points, 256-point k-mesh for the density of states): 30 s on 16 vCPUs (AMD EPYC).", "r²SCAN+SOC single point with density of states (46 atoms, 32 k-points, 256-point k-mesh for the density of states): 83 s on 16 vCPUs (AMD EPYC).", "r²SCAN single point, 2 runs (46 atoms): 27 s (32 k-points, light settings) and 51 s (16 k-points, spin-polarised) on 4 vCPUs (AMD EPYC).", "r²SCAN single point, 14 runs: from 15 s (46 atoms, 32 k-points, spin-polarised, light settings) to 5.0 min (92 atoms, 84 k-points) on 16 vCPUs (AMD EPYC), summing to 13 min.", "r²SCAN relaxation, 2 runs: 35 s (46 atoms, 90 k-points, 7 steps) and 5.0 min (92 atoms, 40 k-points, 6 steps) on 16 vCPUs (AMD EPYC).", "r²SCAN single point with band energies (46 atoms, 80 k-points, bands at 64 k-points): 40 s on 16 vCPUs (AMD EPYC).", "The learned potential PET-MAD, relaxations of the shaken end members, with the choice of their supercell (92 atoms): 2.7 min on 4 vCPUs (AMD EPYC).", "HSE06 single point with band energies, 2 runs (46 atoms, 32 k-points, bands at 6 k-points): 67 s each on 32 vCPUs (AMD EPYC).", "icet and the learned potential PET-MAD, search for a special quasirandom structure, and its relaxation to start DFT from (92 atoms): 81 s on 4 vCPUs (AMD EPYC).", "Together these used 8.7 vCPU-hours.", "Of these, the runs added for a random alloy's supercell (methods run: a learned potential, r²SCAN, HSE06) used 8.1 vCPU-hours.", "A calculation may also rest on runs that weren't added for it.", "Its runs, timed or not, include those on its pure end members."]}}